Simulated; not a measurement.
{"formula": "ScPd6Pt", "space_group": "P4/mmm", "property": "relaxed structure and formation energy", "method": {"name": "r²SCAN", "program": "dft", "known_error": "On alloys and other crystals with few anions or none in our tests, it missed measured formation enthalpies by 0.05 eV per atom and volumes by 1.5% on average. Its competing phases and elements may have used any of our builds. Put on one zero, their energies agreed within 0.13 meV per atom in nine of ten, but about one magnetic run in fifty ended in another state."}, "notes": ["A learned potential took the relaxation's first steps, and DFT finished it. No distortion of lower symmetry was looked for, except any that an order of spins or orbitals brings, so the crystal may be unstable against one.", "The values with spin–orbit coupling rest on a further run, with no atom moved. All the others leave it out.", "The hull is built from a list of measured and predicted phases of these elements, in the same method. Most of those were relaxed by a learned potential and then loosely by DFT, which in a few left the potential's cell as it was.", "In our tests the cohesive energies of 22 transition metals missed by 0.4 eV per atom on average, and a compound carries its elements' errors in proportion.", "The states at the Fermi level are averaged over about 0.1 eV.", "A label such as Pd1 counts that element's sites, in the structure's order.", "The formation energy is relative to hcp Sc (ferromagnetic in r²SCAN, unlike the real metal; the moments lower that metal by about 40 meV per Sc atom), fcc Pd (ferromagnetic in r²SCAN, unlike the real metal; the moments lower that metal by about 10 meV per Pd atom) and fcc Pt.", "Our list of phases has no other structure of this formula, so none was compared."], "values": {"formation_energy_eV_per_atom": -0.446, "energy_above_hull_meV_per_atom": 53, "cohesive_energy_eV_per_atom": 4.73, "band_gap_eV": 0.0, "states_at_fermi_level_per_eV_per_atom": 1.0, "unenhanced_sommerfeld_coefficient_mJ_per_K2_per_mol_of_atoms": 2.36, "density_g_per_cm3": 11.88, "volume_Å3_per_atom": 15.35, "magnetic_order": "none", "formation_energy_with_spin_orbit_eV_per_atom": -0.448, "band_gap_with_spin_orbit_eV": 0.0, "states_at_fermi_level_with_spin_orbit_per_eV_per_atom": 0.95, "dimensions_of_bonding": 3, "is_polar": false, "nearest_neighbours_Å": {"Pd–Pd": 2.75, "Pd–Pt": 2.76, "Sc–Pd": 2.76}, "neighbours": {"Sc": "12 Pd (4 at 2.76 and 8 at 2.81 Å) [cuboctahedron]", "Pd1": "2 Sc at 2.76 Å, 2 Pt at 2.76 Å and 8 Pd at 2.81 Å [cuboctahedron]", "Pd2": "8 Pd (2 at 2.75, 2 at 2.77 and 4 at 2.81 Å), 2 Pt at 2.80 Å and 2 Sc at 2.81 Å [cuboctahedron]", "Pt": "12 Pd (4 at 2.76 and 8 at 2.80 Å) [cuboctahedron]"}, "shortest_distances_of_other_pairs_Å": {"Sc–Pt": 3.9}, "lowest_mixture_of_other_formulas": [{"formula": "ScPd8", "space_group": "I4/mmm", "share_of_atoms": 0.75, "formation_energy_eV_per_atom": -0.417, "structure_is_from": "Alexandria"}, {"formula": "ScPt3", "space_group": "Pm-3m", "share_of_atoms": 0.167, "formation_energy_eV_per_atom": -1.119, "structure_is_from": "the Materials Project"}, {"formula": "Pd", "share_of_atoms": 0.083}], "energy_above_that_mixture_meV_per_atom": 53}, "structure": {"cell": {"a": 5.52, "c": 4.03}, "sites": [["Sc", "1a", 0, 0, 0], ["Pd", "2f", 0, 0.5, 0], ["Pd", "4k", 0.2509, 0.2509, 0.5], ["Pt", "1c", 0.5, 0.5, 0]], "relaxed_in": "r²SCAN", "before_relaxation": {"source": "a calculated one from the Alexandria database", "space_group": "P4/mmm", "cell": {"a": 5.587, "c": 4.047}, "sites": [["Sc", "1a", 0, 0, 0], ["Pd", "2f", 0, 0.5, 0], ["Pd", "4k", 0.2509, 0.2509, 0.5], ["Pt", "1c", 0.5, 0.5, 0]]}}, "notes_on_the_results": {"notes": ["No lower state came from starting with parallel or opposed spins."]}, "run_times": {"relaxation_and_ground_state": ["The learned potential PET-MAD, first guess at the structure, which DFT may not use (8 atoms): 13 s on 4 vCPUs (AMD EPYC).", "r²SCAN single point, 20 runs: from 9 s (8 atoms, 300 k-points, light settings) to 35 s (16 atoms, 160 k-points, spin-polarised, light settings) on 4 vCPUs (Intel Xeon), summing to 6.1 min.", "r²SCAN single point (16 atoms, 160 k-points, spin-polarised, light settings): 42 s on 16 vCPUs (Intel Xeon).", "r²SCAN relaxation (8 atoms, 300 k-points, 5 steps): 21 s on 4 vCPUs (Intel Xeon).", "r²SCAN single point with band energies (8 atoms, 350 k-points, bands at 181 k-points): 22 s on 4 vCPUs (Intel Xeon).", "r²SCAN single point with density of states (8 atoms, 224 k-points, 1,792-point k-mesh for the density of states): 16 s on 4 vCPUs (Intel Xeon).", "r²SCAN+SOC single point with density of states (8 atoms, 224 k-points, 1,792-point k-mesh for the density of states): 29 s on 16 vCPUs (Intel Xeon).", "Together these used 48 vCPU-minutes."]}}